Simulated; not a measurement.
{"formula": "CaFeIr", "space_group": "Imma", "property": "Bader charges", "method": {"name": "r²SCAN, with Bader's analysis of the density", "program": "our DFT code", "known_error": "In our tests on over 100 crystals, our DFT code's and VASP's mean charges of an element differed by 0.01 e in the median, and by about 0.3 e at most, in perchlorates, where our DFT code's match a calculation with all the electrons."}, "notes": ["A Bader charge is not an oxidation state: in a salt it's usually smaller, and in an alloy it also counts how the atoms share the space.", "Our own script averages the atoms' charges, and gives any maximum of the density on a bond between two like atoms of a non-metal or metalloid to those atoms.", "Electrons between the atoms, as in an electride, count as an atom's unless the density has a maximum there.", "The values leave out spin–orbit coupling.", "The remaining notes are on the crystal's structure and ground state.", "r²SCAN puts the magnetic metals Cr, Fe and Co too low in energy beside many of their compounds, so one that has been made can seem unstable, most of all where that element is among its competing phases.", "r²SCAN can give a metal moments that are too large, or that the real one lacks, and can choose the wrong order."], "caution": "The crystal's structure or ground state is in some doubt; see the notes after the results.", "structure": {"cell": {"a": 5.186, "b": 5.569, "c": 7.213}, "sites": [["Ca", "4e", 0, 0.25, 0.629], ["Fe", "4c", 0.25, 0.25, 0.25], ["Ir", "4a", 0, 0, 0]], "relaxed_in": "r²SCAN", "starting_structure": "a calculated one from the Alexandria database"}, "values": {"mean_charges_e": {"Ca": 1.31, "Fe": 0.11, "Ir": -1.42}, "mean_basin_volumes_Å3": {"Ca": 12.4, "Fe": 15.0, "Ir": 24.6}}, "ground_state": {"method": "r²SCAN", "program": "our DFT code", "energy_above_hull_meV_per_atom": 51, "magnetic_order": "antiferromagnetic"}, "notes_on_the_results": {"notes": ["The remaining notes are on the crystal's structure and ground state.", "In its magnetic order, a distortion strains the crystal by up to 0.7%, which is averaged out in the structure that is given."]}, "run_times": {"this_property": ["Our DFT code, r²SCAN single point with Bader charges (12 atoms, 500 k-points, spin-polarised): 35 s on 16 vCPUs (AMD EPYC)."]}}